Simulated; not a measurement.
{"property": "capture of carriers at a defect's level", "host": "bixbyite Y₂O₃", "formula": "Y2O3", "space_group": "Ia-3", "defect": "a vacancy of Y", "symbol": "v_Y", "level": "(+1/0)", "lies_on": "site 2 of Y's 2 kinds (6 O at a mean 2.28 Å in the crystal)", "series": ["Capture at the levels of v_Y in bixbyite Y₂O₃", "Capture at the (+1/0) level of v_Y in bixbyite Y₂O₃, alone and with a neighbouring defect", "Capture at the (+1/0) level of defects on a site of Y in bixbyite Y₂O₃", "Capture at the (+1/0) level of a vacancy on a cation's site, in several hosts"], "method": "Every value is calculated by DFT, and not measured, in our plane-wave PAW DFT code. Each is under its method's name: the screened hybrid HSE06; DD-r²SCAN, which is r²SCAN with a share of 1/ε∞ = 0.267 of unscreened exact exchange; the middle-range hybrid HISS; or plain r²SCAN, whose gap is too narrow. The cell has 160 sites, on r²SCAN's lattice, with one mean-value k-point and smooth cutoffs centred on 510 eV (HSE06 and HISS) and 540 eV (DD-r²SCAN and r²SCAN). Each charge's start came from a search of many sites, shapes and spins in r²SCAN and HSE06, on an earlier build. HSE06 relaxed those starts. To find two states that a downhill path joins, one charge's structure is then given the other charge and relaxed. Each method relaxed both states at those spins, and followed each along the line through the minima, with closed shells kept unpolarised. Lower electronic states were searched for at both minima's structures, and not at the other points. The points take a looser SCF tolerance than the default, which moved a test's energy by under 0.2 meV. Where the carrier leaves its orbital on the defect, the difference of the two curves is extended as a straight line. Levels have Kumagai and Oba's correction (Phys. Rev. B 89, 195205), and count from that method's own band edges. The ions beyond the cell are added, as a second vibration that a point charge displaces, to the relaxation energies, Huang–Rhys factors, light, barriers and cross-sections. Cross-sections follow Alkauskas, Yan and Van de Walle (Phys. Rev. B 90, 075202), on each method's anharmonic curves. All take HSE06's electron–phonon coupling with the bands within 26 meV of the edge, uncorrected for the cell's charge, and a point charge's Sommerfeld factor at HSE06's harmonic mean mass. That analysis is by our own code. There is no spin–orbit coupling, dispersion term, vibrational entropy or narrowing of the gap by vibrations.", "lab_check": {"result": "This kind missed most of the marks that were set before it was compared with measurements. Only its levels passed. The figures are HSE06's, mostly for Si, Ge and GaN, and no gate oxide or silicon nitride was checked.", "levels": "Passed in HSE06 and DD-r²SCAN, and missed in the other two. 55 of 57 were found, and missed by 0.13 eV on average (10% of the gap), and by up to 0.67. DD-r²SCAN's missed by 0.13, HISS's by 0.18 and r²SCAN's by 0.28. Differences within a host missed by 0.14 eV, which is 90% of their mean size, though those over 0.2 eV had the right sign in 93% of pairs. The only three in oxides (Ga₂O₃ and ZnO) were all about 0.4 eV too shallow (34 to 71% of their depth). HSE06's gaps of GaN and AlN are 8% too narrow, and the other hybrids' 5 to 16% too wide. Oxides' gaps may be further off.", "relaxation_energies": "Missed. 20 were too large by 0.17 eV on average (53% of the measured mean), as an offset and not a factor, and the other hybrids' were larger still. In GaN about 0.07 eV of that comes from how the measured ones are defined. Changes within a host were good to 28%, and those over 0.1 eV had the right sign in 96% of pairs. Ten phonon energies were 37% too low, largely as they leave out the ions beyond the cell.", "light": "Missed. All 16 energies were too low, by 0.45 eV on average (17%; DD-r²SCAN's missed by 12% and HISS's by 11%) and by up to 1.3 in ZnO, though changes over 0.2 eV within a host all had the right sign. Ten widths in GaN were within 11% on average, but their order was unreliable.", "cross_sections": "Missed badly. 30 of 44 got a value. The 16 that release under three times their relaxation energy were off by a median factor of 10, and by up to 10⁵. The other 14 were off by a median factor of about 6,000, and by up to 10¹⁰ or more, nearly all too low, as were all 7 at attractive centres.", "barriers": "Missed. The cross-sections' own had a value for only 11, which missed by 0.02 eV on average, or as much as their size. Of the 16 classical barriers on the curves, 8 were under 0.1 eV, and the rest were 0.12 to 2.3 eV. So a high barrier or a small cross-section here doesn't show that the real capture is slow."}, "known_error": "A random sample, of 69 levels of 25 defects, was repeated in HSE06 in a cell about twice as large, at one k-point. In gaps over 2 eV the levels moved by 0.3% of the gap on average, the relaxation energies by 1.5% of their mean and the barriers by 5% of theirs. In narrower gaps those were 1.3%, 7% and 27%, the last mostly in a few cases. Cross-sections typically moved under twofold, but at worst by over 10⁵ (in Ge). By the later, fuller set of those repeats, about one in nine distances between the minima, and one in seven Huang–Rhys factors, moved by 10% or more. Searching 26 crossings in all coordinates changed their barriers by about 20% of their mean, and lowered 5 by over 0.1 eV. In a small cell, VASP's HSE06 repeated 172 sums of the two relaxation energies to 0.3% of their mean in the wider gaps, and to 0.5% in the narrower. In one more it ended in another electronic state, and was 55% higher. A barrier that rests on an extended curve is rough. Searching 61 defects again, with three times the random moves, found a lower state at 7 of their 183 stable charges (4%).", "definitions": "Q is the mass-weighted distance along the straight line from the higher charge's minimum (x = 0) to the lower's (x = 1). A charge's relaxation energy is its energy at the other's structure above its own minimum. Its phonon energy is from the cell's curvature along Q about that minimum, and its Huang–Rhys factor counts the phonons in its relaxation. A barrier on the curves is the least classical energy at which the two states meet, with the carrier at its band's edge. Tunnelling or a crossing off the line can make a real activation energy far lower, and a repulsive centre's field adds to it. Marcus's is (released − λ)²/4λ, for the mean relaxation energy λ, where the two are within twofold. A capture is inverted if it releases more than the final charge's relaxation energy. Light's energies are vertical ones, between the level and that band's edge. They're given where they lie in the gap and both charges keep the carrier on the defect, and don't show that it glows. A width is at half height, for a Gaussian. It takes one vibration along the line for all those in the cell, and so is narrower than they would give wherever soft and stiff ones both take part. A cross-section is for direct capture by many phonons alone, into one final structure, and is the coefficient over √(3kT/m), with the density-of-states mass. It leaves out capture through excited or hydrogen-like states, other vibrations, Auger capture and light, so a real one can be far larger. The carrier is taken to be in its band, though many oxides trap holes by themselves. A host's atom between the sites, with an empty site beside it, has sometimes just swung aside by about 1 Å, with its bonds whole. A small v is a vacancy.", "notes_with_values_in_HSE06_unless_they_name_another_method": ["In this host HSE06 traps a hole with no defect, about 0.13 eV from its band's edge. So a defect binds one only by as much as its level is deeper than that.", "Some of these results are doubtful; see the notes after them."], "band_gap_eV": {"HSE06": 5.66, "DD-r²SCAN": 6.82, "HISS": 6.42, "r²SCAN": 4.67}, "level_above_valence_band_eV": {"HSE06": 0.9, "DD-r²SCAN": 1.71, "HISS": 1.53, "r²SCAN": 0.3}, "distance_between_the_minima_u½Å": {"HSE06": 2.67, "DD-r²SCAN": 2.75, "HISS": 2.78, "r²SCAN": 1.19}, "longest_move_of_an_atom_Å": {"HSE06": 0.18, "DD-r²SCAN": 0.18, "HISS": 0.18, "r²SCAN": 0.05}, "part_of_each_relaxation_energy_from_ions_beyond_the_cell_eV": 0.29, "states": [{"charge": 1, "net_spin_μB": 2, "structure_in_HSE06": "A 6-fold site of Y is empty. Of the host's other atoms, these have drawn together: O–O from 3.12 to 1.31 Å. Of the host's other atoms, these have drawn apart: Y–O from 2.33 to 3.39 Å and O–Y from 2.33 to 3.38 Å.", "relaxation_is_a_rough_one_from_an_extended_curve_in": "r²SCAN", "relaxation_energy_eV": {"HSE06": 0.89, "DD-r²SCAN": 1.23, "HISS": 1.37, "r²SCAN": 0.52}, "phonon_energy_meV": {"HSE06": 32, "DD-r²SCAN": 34, "HISS": 34, "r²SCAN": 38}, "Huang_Rhys_factor": {"HSE06": 23.0, "DD-r²SCAN": 32.0, "HISS": 36.0, "r²SCAN": 9.9}}, {"charge": 0, "net_spin_μB": 1, "structure_in_HSE06": "A 6-fold site of Y is empty. Of the host's other atoms, these have drawn together: O–O from 3.12 to 1.31 Å. Of the host's other atoms, these have drawn apart: Y–O from 2.33 to 3.39 Å and O–Y from 2.33 to 3.39 Å.", "relaxation_energy_eV": {"HSE06": 1.31, "DD-r²SCAN": 1.4, "HISS": 1.43, "r²SCAN": 0.58}, "phonon_energy_meV": {"HSE06": 36, "DD-r²SCAN": 37, "HISS": 37, "r²SCAN": 42}, "Huang_Rhys_factor": {"HSE06": 32.0, "DD-r²SCAN": 34.0, "HISS": 35.0, "r²SCAN": 11.0}}], "electron_capture": {"reaction": "v_Y(+1) + e⁻ → v_Y(0)", "centre": "attractive", "energy_released_eV": {"HSE06": 4.75, "DD-r²SCAN": 5.11, "HISS": 4.89, "r²SCAN": 4.37}, "barrier_rests_on_an_extended_curve_in": "HSE06, DD-r²SCAN and HISS", "barrier_on_the_curves_eV": {"DD-r²SCAN": "over 2.5", "r²SCAN": "over 2.5"}, "Marcus's_barrier_eV": {"HSE06": "over 2.5", "DD-r²SCAN": "over 2.5", "HISS": 2.16, "r²SCAN": "over 2.5"}, "emitted_light_eV": {"HSE06": 3.44, "DD-r²SCAN": 3.71, "HISS": 3.45, "r²SCAN": 3.79}, "its_width_at_0_K_eV": {"HSE06": 0.56, "DD-r²SCAN": 0.57, "HISS": 0.57, "r²SCAN": 0.44}, "absorbed_light_that_frees_the_carrier_eV": {"HSE06": 5.65, "DD-r²SCAN": 6.34, "HISS": 6.26}, "doubts_on_the_cross_section": "In HSE06 the capture releases over three times its relaxation energy, where one vibration gives far too little, and other routes usually take over. An attractive centre often captures much faster through its hydrogen-like states.", "direct_multiphonon_cross_section_at_300_K_cm²": {"HSE06": "under 1e-24", "DD-r²SCAN": "under 1e-24", "HISS": "under 1e-24", "r²SCAN": "under 1e-24"}, "in_HSE06": {"coupling_eV_per_u½Å": 0.0031, "coupling_taken_at": "v_Y(0)", "Sommerfeld_factor_at_300_K": 9.2}}, "hole_capture": {"reaction": "v_Y(0) + h⁺ → v_Y(+1)", "centre": "neutral", "energy_released_eV": {"HSE06": 0.9, "DD-r²SCAN": 1.71, "HISS": 1.53, "r²SCAN": 0.3}, "barrier_rests_on_an_extended_curve_in": "DD-r²SCAN, HISS and r²SCAN", "barrier_on_the_curves_eV": {"HSE06": 0.0, "DD-r²SCAN": 0.03, "HISS": 0.0, "r²SCAN": 0.03}, "Marcus's_barrier_eV": {"HSE06": 0.01, "DD-r²SCAN": 0.03, "HISS": 0.0, "r²SCAN": 0.03}, "emitted_light_eV": {"DD-r²SCAN": 0.48, "HISS": 0.16}, "absorbed_light_that_frees_the_carrier_eV": {"HSE06": 2.22, "DD-r²SCAN": 3.1, "HISS": 2.97, "r²SCAN": 0.88}, "direct_multiphonon_cross_section_at_300_K_cm²": {"HSE06": 1.1e-14, "DD-r²SCAN": 3.4e-15, "HISS": 6.9e-15, "r²SCAN": 8.1e-16}, "its_range_among_the_hybrids_in_decades": 0.5, "in_HSE06": {"coupling_eV_per_u½Å": 0.014, "coupling_taken_at": "v_Y(+1)", "Sommerfeld_factor_at_300_K": 1.0, "coefficient_at_300_K_cm³_per_s": 7.7e-08, "cross_section_cm²": {"150 K": 1.7e-14, "450 K": 8.4e-15}, "its_activation_energy_near_300_K_eV": -0.02}}, "agreement_between_methods": {"the_level_lies": {"in the gap's lower half": "HSE06, DD-r²SCAN, HISS and r²SCAN"}, "the_lower_barrier_on_the_curves_is": {"the hole's": "HSE06, DD-r²SCAN, HISS and r²SCAN"}, "the_electron's_capture_is": {"inverted": "HSE06, DD-r²SCAN, HISS and r²SCAN"}, "the_hole's_capture_is": {"inverted": "HSE06, DD-r²SCAN and HISS", "not inverted": "r²SCAN"}, "range_of_λ_among_the_hybrids_as_percent_of_its_mean": 24}, "atoms_in_HSE06": {"orbital_that_takes_the_carrier": "By Löwdin's projections at x = 0.5 and one k-point, which can make like atoms differ, it has 67% on O5 (mostly p) and 9% on O3 (mostly p), and 1% on the half of the atoms that is furthest from the defect.", "bonds_and_near_distances_that_change_most_Å_from_+1_to_0": ["O5–Y1 2.401 → 2.212", "O5–Y3 2.285 → 2.125", "Y2–O5 2.282 → 2.137", "Y2–O8 2.224 → 2.365", "O3–O5 3.141 → 3.269", "O9–Y3 2.239 → 2.362", "O7–Y1 2.232 → 2.350", "O1–O5 3.681 → 3.781", "O3–O4 4.307 → 4.387"], "shortest_distances_between_a_vacancy's_neighbours_Å": ["O–O 1.31 → 1.31 (3.12 in the perfect crystal)", "O–O 3.14 → 3.27 (2.93 in the perfect crystal)", "O–O 3.26 → 3.27 (2.93 in the perfect crystal)", "O–O 3.30 → 3.31 (2.92 in the perfect crystal)", "O–O 3.30 → 3.31 (2.92 in the perfect crystal)", "O–O 3.55 → 3.59 (2.92 in the perfect crystal)"], "columns": "atom | place at x = 0, in Å from the defect's middle | move to x = 1, in Å | moments at x = 0 and 1, in μB | Bader charges likewise", "nearest_atoms": ["O1 | 1.90 0.42 -0.50 | 0.02 0.01 0.01 | 0.46 0.46 | -0.45 -0.45", "O2 | 1.90 -0.45 0.48 | 0.01 0.01 0.01 | 0.47 0.46 | -0.45 -0.45", "O3 | -1.32 1.62 -1.40 | 0.00 0.06 -0.01 | 0.05 0.00 | -1.44 -1.46", "O4 | -1.31 -1.67 1.38 | -0.01 -0.01 0.03 | 0.02 0.00 | -1.45 -1.46", "O5 | -0.95 -1.46 -1.89 | -0.05 -0.08 0.01 | 0.84 0.00 | -0.86 -1.45", "O6 | -1.00 1.54 1.88 | 0.00 0.00 0.00 | 0.00 0.00 | -1.44 -1.45", "Y1 | -2.31 -2.63 -0.29 | 0.07 0.05 -0.08 | 0.01 0.00 | 2.24 2.24", "Y2 | -2.40 0.14 -2.63 | 0.13 -0.12 0.04 | 0.01 0.00 | 2.24 2.24", "Y3 | 0.42 -3.10 -2.71 | -0.10 0.08 0.04 | 0.02 0.00 | 2.23 2.23", "O7 | -3.38 -3.83 1.26 | 0.00 -0.01 0.00 | 0.00 0.00 | -1.48 -1.49", "O8 | -3.85 1.41 -3.74 | 0.02 -0.01 0.01 | 0.00 0.00 | -1.48 -1.49", "O9 | 1.64 -4.29 -4.16 | -0.01 0.01 -0.01 | 0.00 0.00 | -1.48 -1.49"]}, "curves_in_HSE06": {"columns": "x | Q in u½Å | the cell's energy in eV above its own minimum, of v_Y(+1) | of v_Y(0). Brackets mark a point that the curve leaves out, as one charge's electrons are changing their state there or before it, and a dash one that wasn't obtained.", "points": ["-1.69 | -4.52 | 2.605 | –", "-1.24 | -3.32 | 1.402 | –", "-0.82 | -2.18 | 0.601 | (2.905)", "-0.40 | -1.08 | 0.147 | 1.939", "0.00 | 0.00 | 0.000 | 1.019", "0.25 | 0.67 | 0.054 | 0.586", "0.50 | 1.33 | 0.207 | 0.267", "0.75 | 2.00 | 0.416 | 0.068", "1.00 | 2.67 | 0.602 | 0.000", "1.36 | 3.63 | 0.880 | 0.151", "1.71 | 4.57 | (1.390) | 0.616", "2.06 | 5.49 | (2.215) | 1.418", "2.41 | 6.42 | – | 2.621"]}, "host_crystal": {"primitive_cell_Å": ["5.3045 5.3045 5.3045", "5.3045 -5.3045 -5.3045", "-5.3045 5.3045 -5.3045"], "supercell_matrix": [[-1, 1, 0], [0, -1, 1], [1, 2, 1]], "nearest_image_Å": 15, "means_over_directions_in_r²SCAN": {"optical_permittivity": 3.75, "static_permittivity": 12.8, "mean_longitudinal_optical_phonon_meV": 74}, "masses_of_one_band_and_valley_in_HSE06": {"electron": {"density_of_states": 0.52, "harmonic_mean": 0.52}, "hole": {"density_of_states": 2.9, "harmonic_mean": 2.5}}}, "notes_on_the_results": {"notes_with_values_in_HSE06_unless_they_name_another_method": ["In HSE06 the carrier moves to other atoms on the way to the valence band, and the curves follow it. Its first orbital might give a lower barrier.", "In DD-r²SCAN and HISS the carrier changes its orbital on the defect between the minima. The curves keep to one orbital, so barriers beyond that change are less sure."]}, "run_times": ["HSE06 relaxation and search for lower electronic states in our DFT code, 3 runs (159 atoms): 30 to 48 s each on one H100.", "HSE06 in our DFT code: both charges' relaxations, the points of both curves, and the searches for lower electronic states (159 atoms): 294 s on one H100.", "HSE06 relaxation of the perfect supercell, and band edges in the primitive cell, in our DFT code (160 atoms): 20 s on one H200.", "HSE06 electron–phonon couplings with the band edges in our DFT code (159 atoms): 401 s on one H100.", "DD-r²SCAN in our DFT code: both charges' relaxations, the points of both curves, and the searches for lower electronic states (159 atoms): 466 s on one H100.", "DD-r²SCAN relaxation of the perfect supercell, and band edges in the primitive cell, in our DFT code (160 atoms): 20 s on one H200.", "HISS in our DFT code: both charges' relaxations, the points of both curves, and the searches for lower electronic states (159 atoms): 407 s on one H100.", "HISS relaxation of the perfect supercell, and band edges in the primitive cell, in our DFT code (160 atoms): 37 s on one H200.", "r²SCAN in our DFT code: both charges' relaxations, the points of both curves, and the searches for lower electronic states (159 atoms): 1,380 s on 32 vCPUs (Intel Xeon).", "r²SCAN relaxation of the perfect supercell, and band edges in the primitive cell, in our DFT code (160 atoms): 18 s on 32 vCPUs (AMD EPYC)."]}